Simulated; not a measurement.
{"formula": "C34H8Cu4F20", "space_group": "P-1", "property": "relaxed structure and formation energy", "method": {"name": "r²SCAN+rVV10", "program": "dft", "known_error": "On molecular and organic crystals with hydrogen in our tests, none with a Hubbard U, it put 14 formation energies 0.1 eV per atom below their measured enthalpies, and made volumes 5% too small, on average. Its competing phases and elements may have used any of our builds. Put on one zero, their energies agreed within 0.13 meV per atom in nine of ten, but about one magnetic run in fifty ended in another state."}, "notes": ["The hull is built from a list of measured and predicted phases of these elements, in the same method. Most of those were relaxed by a learned potential and then loosely by DFT, which in a few left the potential's cell as it was.", "In our tests the cohesive energies of 22 transition metals missed by 0.4 eV per atom on average, and a compound carries its elements' errors in proportion.", "An organic compound can lie far above the hull and still keep, since its bonds change only over high barriers.", "The groups are judged by their atoms' distances, and leave out bonds to metals.", "A label such as Cu1 counts that element's sites, in the structure's order.", "The formation energy is relative to fcc Cu, graphite, H₂ molecules and F₂ molecules.", "Our list of phases has no other structure of this formula, so none was compared.", "r²SCAN+rVV10 puts Cu's and Ag's filled d levels too high, so such a compound's gap is typically 0.6 to 1.1 eV too narrow, and can close."], "structure": {"cell": {"a": 9.113, "b": 9.06, "c": 10.537, "alpha": 70.21, "beta": 71.55, "gamma": 73.14}, "sites": [["Cu", "2i", 0.018, 0.4436, 0.1218], ["Cu", "2i", 0.1738, 0.3121, 0.9402], ["C", "2i", 0.0861, 0.3616, 0.6824], ["C", "2i", 0.1222, 0.1138, 0.2312], ["C", "2i", 0.1378, 0.3755, 0.5413], ["C", "2i", 0.1405, 0.4357, 0.7505], ["C", "2i", 0.1825, 0.0156, 0.3438], ["C", "2i", 0.1851, 0.2445, 0.1366], ["C", "2i", 0.2433, 0.4749, 0.4597], ["C", "2i", 0.2482, 0.5326, 0.6632], ["C", "2i", 0.2699, 0.9088, 0.9851], ["C", "2i", 0.2899, 0.0466, 0.8731], ["C", "2i", 0.2979, 0.5548, 0.521], ["C", "2i", 0.3117, 0.0468, 0.3654], ["C", "2i", 0.3154, 0.2702, 0.1635], ["C", "2i", 0.367, 0.8526, 0.0753], ["C", "2i", 0.3796, 0.1745, 0.2742], ["C", "2i", 0.4068, 0.1276, 0.8533], ["C", "2i", 0.4895, 0.93, 0.0564], ["H", "2i", 0.1787, 0.8465, 0.9984], ["H", "2i", 0.2188, 0.0827, 0.7985], ["H", "2i", 0.3528, 0.7455, 0.1607], ["H", "2i", 0.4309, 0.226, 0.7613], ["F", "2i", -0.0033, 0.0797, 0.214], ["F", "2i", 0.0198, 0.7325, 0.2437], ["F", "2i", 0.0846, 0.2997, 0.4816], ["F", "2i", 0.1187, 0.8923, 0.4319], ["F", "2i", 0.2896, 0.4961, 0.323], ["F", "2i", 0.3109, 0.6062, 0.7183], ["F", "2i", 0.3689, 0.9566, 0.4747], ["F", "2i", 0.3831, 0.3935, 0.0779], ["F", "2i", 0.3999, 0.6494, 0.4413], ["F", "2i", 0.5032, 0.203, 0.2968]], "relaxed_in": "r²SCAN+rVV10", "before_relaxation": {"source": "a measured one from the Crystallography Open Database", "space_group": "P-1", "cell": {"a": 9.277, "b": 9.282, "c": 10.658, "alpha": 69.56, "beta": 72.28, "gamma": 74.35}, "sites": [["Cu", "2i", 0.019, 0.4393, 0.129], ["Cu", "2i", 0.1697, 0.3231, 0.9416], ["C", "2i", 0.0892, 0.3649, 0.6847], ["C", "2i", 0.125, 0.1159, 0.2282], ["C", "2i", 0.1394, 0.378, 0.5462], ["C", "2i", 0.1416, 0.4396, 0.7509], ["C", "2i", 0.1823, 0.019, 0.3393], ["C", "2i", 0.186, 0.2462, 0.1358], ["C", "2i", 0.2435, 0.4757, 0.4651], ["C", "2i", 0.2481, 0.5348, 0.6636], ["C", "2i", 0.2768, 0.9065, 0.9833], ["C", "2i", 0.2974, 0.042, 0.8715], ["C", "2i", 0.2976, 0.5554, 0.5241], ["C", "2i", 0.3075, 0.0498, 0.3626], ["C", "2i", 0.3126, 0.271, 0.1644], ["C", "2i", 0.3701, 0.8524, 0.0731], ["C", "2i", 0.375, 0.1757, 0.2742], ["C", "2i", 0.4115, 0.1221, 0.8522], ["C", "2i", 0.4892, 0.9308, 0.0564], ["H", "2i", 0.1973, 0.8526, 0.9961], ["H", "2i", 0.2323, 0.0785, 0.8089], ["H", "2i", 0.355, 0.7608, 0.1481], ["H", "2i", 0.4236, 0.2138, 0.7768], ["F", "2i", 0.0012, 0.0826, 0.209], ["F", "2i", 0.0155, 0.7288, 0.2405], ["F", "2i", 0.0874, 0.3007, 0.4886], ["F", "2i", 0.1187, 0.8955, 0.4259], ["F", "2i", 0.2895, 0.4946, 0.3298], ["F", "2i", 0.3079, 0.611, 0.7166], ["F", "2i", 0.3636, 0.9585, 0.4716], ["F", "2i", 0.3796, 0.3945, 0.0817], ["F", "2i", 0.399, 0.6485, 0.4441], ["F", "2i", 0.4959, 0.2047, 0.2984]]}}, "values": {"formation_energy_eV_per_atom": -0.493, "energy_above_hull_meV_per_atom": 406, "cohesive_energy_eV_per_atom": 5.27, "band_gap_eV": 2.32, "gap_is_direct": true, "least_direct_gap_eV": 2.32, "density_g_per_cm3": 2.3, "volume_Å3_per_atom": 11.52, "magnetic_order": "none", "covalent_groups_of_non_metals_per_formula_unit": {"C6F5": 4, "C10H8": 1}, "dimensions_of_bonding": 1, "is_polar": false, "nearest_neighbours_Å": {"C–H": 1.08, "C–F": 1.33, "C–C": 1.37, "Cu–C": 1.98}, "neighbours": {"Cu1": "2 C at 1.99 Å (137° apart) and 3 Cu (1 at 2.42, 1 at 2.44 and 1 at 2.51 Å)", "Cu2": "4 C (2 at 1.98 to 2.00 and 2 at 2.43 to 2.57 Å, the nearest two 165° apart) and 2 Cu at 2.42 and 2.44 Å [CuC₄, with angles of 32 to 165°; 4 more C at 2.89 to 2.95 Å]", "C1, C2, C3, C5, C7, C8, C11, C12, C13 and C15": "1 F at 1.33 to 1.35 Å and 2 C at 1.38 to 1.40 Å", "C4 and C6": "2 C at 1.40 Å (115° apart) and 2 Cu at 1.98 to 2.00 Å", "C9 and C14": "1 H at 1.08 Å and 2 C at 1.37 to 1.41 Å (C–C–C 120 to 121°)", "C10 and C16": "1 H at 1.08 Å, 2 C at 1.39 to 1.42 Å (C–C–C 120°) and 1 Cu at 2.43 to 2.57 Å", "C17": "3 C (1 at 1.41, 1 at 1.42 and 1 at 1.43 Å)", "H1, H2, H3 and H4": "1 C at 1.08 Å", "F1, F2, F3, F4, F5, F6, F7, F8, F9 and F10": "1 C at 1.33 to 1.35 Å"}, "lowest_mixture_of_other_formulas": [{"formula": "C", "share_of_atoms": 0.5}, {"formula": "HF", "space_group": "Cmc2_1", "share_of_atoms": 0.242, "formation_energy_eV_per_atom": -1.678, "structure_is_from": "our own calculations"}, {"formula": "CuF2", "space_group": "P2_1/c", "share_of_atoms": 0.182, "formation_energy_eV_per_atom": -1.855, "structure_is_from": "the Materials Project"}, {"formula": "CF4", "space_group": "C2/c", "share_of_atoms": 0.076, "formation_energy_eV_per_atom": -2.036, "structure_is_from": "the Materials Project"}], "energy_above_that_mixture_meV_per_atom": 406}, "measured": ["Measured at 100 K: a = 9.277 Å, b = 9.282 Å, c = 10.658 Å, α = 69.56°, β = 72.28° and γ = 74.35° (Doshi et al., Chemical communications (Cambridge, England), 2008; COD 7103354). The relaxed volume is 5.6% smaller. In the measured cell, the relaxed fractional coordinates put every atom but H within 0.11 Å of its measured place, and every H within 0.19 Å. A measured place of H is often rough, above all where it was found with X-rays, which hardly see H and put it too near the atom that it is bonded to."], "notes_on_the_results": {"notes": ["DFT reaches this structure both by itself and after a learned potential has taken the relaxation's first steps. No distortion of lower symmetry was looked for, except any that an order of spins or orbitals brings, so the crystal may be unstable against one.", "Its volume ends 6% smaller than in the measured structure from which it began. The calculation leaves out thermal and zero-point expansion.", "The strongest bonds, judged by their lengths, form chains, and the shortest contact between those is H–F at 2.35 Å. Between atoms other than H it is F–F at 2.65 Å.", "No moments survive from a start with parallel spins.", "The band gap is direct, at a point near k = (0.06, 0.01, 0.13). Here k is in the reciprocal axes of the conventional cell."]}, "run_times": {"relaxation_and_ground_state": ["The learned potential PET-MAD, first guess at the structure, which DFT may not use (66 atoms): 48 s on 4 vCPUs (AMD EPYC).", "r²SCAN+rVV10 single point, 2 runs (66 atoms, 12 k-points, spin-polarised): 9 to 29 s each on 16 vCPUs.", "r²SCAN+rVV10 relaxation, 4 runs (66 atoms): from 9 s (18 k-points, 2 steps) to 81 s (60 k-points, 2 steps) on 16 vCPUs, summing to 3.2 min.", "r²SCAN+rVV10 single point with band energies, 3 runs (66 atoms, 18 k-points): from 16 s (bands at 45 k-points) to 65 s (bands at 69 k-points) on 16 vCPUs, summing to 1.9 min.", "Together these used 94 vCPU-minutes."]}}